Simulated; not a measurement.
{"formula": "La2Ti2SiO9", "space_group": "C2/m", "property": "point defect", "of": {"defect": "Ti on Si's site"}, "method": {"name": "HSE06 supercell at one k-point, with the atoms held where r²SCAN left them after a search in PBEsol, and corrected for its size", "program": "VASP 6.6.1, with our DFT code for the band gap and the permittivities, and pydefect 0.10.1 for the correction", "known_error": "This sort of defect wasn't checked systematically, but donors' levels deeper than 0.1 eV were 0.3 eV from measured ones on average, and anion vacancies' 0.5 eV; it binds localised holes less deeply than our study in r²SCAN, by up to 2 eV in the widest gaps."}, "notes": ["Charges from +4 to −2 were calculated, in a supercell of 84 atoms whose images lie 9.6 Å apart. There, at one mean-value k-point, away from Γ, VASP relaxed 22 defect structures with PBEsol, and then, with r²SCAN, the best at each charge that the defect held. A relaxation stops, often at its first step in the second functional, once it is predicted to gain under 4 meV more in the first or 8 meV in the second, and that gain is counted. One that runs out of steps may have up to 50 meV left. The size correction (after Kumagai and Oba) uses a static permittivity of 26 to 40 by axis.", "VASP then ran HSE06 on five of the defect's structures and on the perfect cell, with the atoms held. Those are the states that were stable in r²SCAN or might become so, with any other spin that lay lowest in PBEsol but that neither of the two could hold, and the hybrid hasn't tested any other charge. The valence-band top is the perfect cell's highest level, moved by r²SCAN's step from its k-point to the true top, and the gap of 4.3 eV is HSE06's by our DFT code.", "Where Ti has a partly filled d or f shell, its levels are less sure, since its structures and spins come from semilocal functionals, and a hybrid too can misplace such a shell.", "Each charge's spin was chosen at a k-point that splits degenerate levels, and in PBEsol unless another came close there, so a higher one may be the true one. An electron that might trap itself beside it wasn't sought. Only the nearest neighbours are listed, so longer bonds may be left out.", "In such a compound of Ti, HSE06's gap may be too wide as well as too narrow, and the levels' depths err with it.", "The remaining notes are on the crystal's structure and ground state.", "In a wide-gap oxide of Ti, V, Nb, Ta, Mo or W, the gap in r²SCAN is typically 0 to 15% below the measured edge of absorption, by our tests."], "caution": "Some of these results are doubtful; see the notes after them.", "structure": {"cell": {"a": 17.025, "b": 5.744, "c": 7.66, "beta": 111.09}, "sites": [["La", "4i", 0.1057, 0, 0.6947], ["La", "4i", 0.2114, 0, 0.3042], ["Ti", "4g", 0, 0.2412, 0], ["Ti", "4i", 0.4187, 0, 0.5523], ["Si", "4i", 0.3382, 0, 0.0208], ["O", "4h", 0, 0.2783, 0.5], ["O", "4i", 0.0242, 0, 0.1779], ["O", "4i", 0.2451, 0, 0.8695], ["O", "4i", 0.3463, 0, 0.2368], ["O", "4i", 0.4726, 0, 0.814], ["O", "8j", 0.1169, 0.2576, 0.0126], ["O", "8j", 0.1605, 0.2604, 0.4819]], "relaxed_in": "r²SCAN", "starting_structure": "a measured one from the Crystallography Open Database"}, "values": {"host_band_gap_eV": 4.25, "stable_charges": null, "transition_levels": [{"charges": "+4/+1", "above_valence_band_eV": null, "below_conduction_band_eV": null}, {"charges": "+1/0", "above_valence_band_eV": null, "below_conduction_band_eV": null}]}, "ground_state": {"method": "r²SCAN", "program": "our DFT code", "energy_above_hull_meV_per_atom": 0, "magnetic_order": "none"}, "notes_on_the_results": {"notes": ["The study in r²SCAN has these doubts. A hole traps itself beside it by 0.87 eV, and in the perfect crystal by 0.75 eV, so the defect hardly binds it, and the energy and levels at a charge of +1 aren't counted. The hybrid ran only on its structures, so a level beside a charge of +1 isn't settled here either.", "As the Fermi level rises through the gap, the defect's charge seems to go from +4 to +1, then 0. (+4/+1) isn't settled, and came out 0.37 eV above the valence-band top and 3.88 eV below the conduction-band bottom. It takes more than one electron at once (negative U), and there the charge +3 lies 0.25 eV higher and +2 lies 0.35 eV higher. (+1/0) isn't settled, and came out 0.85 eV above the valence-band top and 3.41 eV below the conduction-band bottom. No negative state was found to be stable in the gap.", "Counting from the valence-band top, the study from r²SCAN's energies, in the same gap, has (+4/+1) unsettled at 0.29 eV; (+1/0) at 0.87 eV. That study's energy at a charge of +1 isn't plain r²SCAN's, whose self-interaction tends to spread a carrier. The trapped hole's energy is taken from its orbital, as calculated in the same structure without that carrier. Not all of that study's levels are settled.", "At a charge of 0, it has 4 O at 1.75 to 1.85 Å, where Si had 4 O at 1.59 to 1.65 Å. At a charge of +1, with one unpaired electron and 74% of the atoms' spin on one O, it has 4 O at 1.73 to 1.84 Å, where Si had 4 O at 1.59 to 1.65 Å. At a charge of +4, with two unpaired electrons and 89% of the atoms' spin on four O, it has 6 O at 1.80 to 2.19 Å, where Si had 4 O at 1.59 to 1.65 Å, and lies 0.8 Å off the site, and one O atom has moved 1.0 Å off its site, and two O have formed a bond of 1.35 Å.", "At a charge of +3, HSE06 leaves a force of 1.9 eV/Å, net of any in the perfect cell, on an atom of a localised state that misses being stable by 0.25 eV, so that state might gain up to some tenths of an eV by relaxing. With self-interaction taken out, the study in r²SCAN traps a hole 0.87 eV from the valence-band top, at a charge of +1. Methods can differ by half an eV or more on such a carrier, even on one structure."]}, "run_times": {"this_property": ["Our DFT code, r²SCAN single point (28 atoms, 36 k-points): 7 s on 16 vCPUs (AMD EPYC).", "Our DFT code, HSE06 single point with band energies (28 atoms, 16 k-points, bands at 2 k-points): 2.2 min on 16 vCPUs (AMD EPYC).", "Our DFT code, r²SCAN single point with band energies (28 atoms, 60 k-points, bands at 4 k-points): 20 s on 4 vCPUs (AMD EPYC 9R45).", "Our DFT code, r²SCAN DFPT Γ-point phonons, permittivity and Born charges with their ground state (28 atoms, 36 k-points, further k-points of its own for the field's response): 93 s on 16 vCPUs (AMD EPYC).", "pydefect, finite-size charge corrections, 32 runs: 2 to 5 s each on 4 vCPUs, summing to 83 s.", "Its runs, timed or not, include those on the perfect crystal, and the semilocal search for the defect's structures."]}}